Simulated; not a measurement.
{"step": "Ta(CH3)3Cl* → Ta(CH3)2Cl* + CH3*", "covered_by": "C2H5*, 4 in the cell, or 2.9 a nm²", "face": "Al₃Ta(110)", "about": "Part of a network of reactions for the thermal atomic layer deposition of Al3Ta on itself. The slab was cut from the crystal at rev-vdW-DF2's lattice (a = 3.846, c = 8.550 Å), and is 8.1 Å thick, with its lowest 57% of atoms held and Al outermost. In rev-vdW-DF2 it had the lowest surface energy of 23 endings of 9 low-index faces that aren't polar, each in its smallest cell, at chemical potentials midway between those of the film's equilibria with its two neighbouring solids. In rev-vdW-DF2's tests of this slab with Cl, CO and an adatom, a finer k-mesh than the energies' moved an energy of adsorption by up to 0.01 eV (0.7%), a wider cell (where the site was the same) by 0.01 eV (0.6%), and more held layers by 0.04 eV (2.3%), where the percentages are of those energies' mean size.", "method": "Plane-wave PAW DFT in our DFT code. rev-vdW-DF2 made the structures and vibrations, from starts that learned potentials proposed, and r²SCAN+rVV10, optB88-vdW and RPBE are single points on those structures. optB88-vdW is close kin to rev-vdW-DF2, so their agreement shows little. RPBE has no dispersion, so it binds large fragments too weakly, to the slab and to each other. A star marks what is adsorbed. Energies are electronic, with no zero-point energy unless they say so. PET-MAD ran with D3 dispersion. The slab is Al66Ta18, with its lowest 48 atoms held, in a cell of 1.40 nm² by 25 Å, with a dipole correction. Its k-mesh is 2×2 shifted for structures and 3×3 for energies, which are extrapolated from a Gaussian smearing of 0.2 eV. Each energy had a search for lower electronic states. rev-vdW-DF2's also tested for a magnet, and the other methods have spin only where it found one. In a bond or a structure the slab's atoms are marked (s) and the layer's (l), and z is from the slab's highest atom under the layer alone. Atoms count as bonded within 1.22 times the sum of their covalent radii plus 0.1 Å, and hollows of different stacking aren't told apart. Wavenumbers are with the slab held still, so by the reduced mass the stretch of a bond to one of its atoms is too low, by up to about half where that atom is much the lighter. The layer is held still too, so the stretch of a heavy atom's bond to one of its light atoms can be several times too low. The layer's copies are spectators, and whatever the equation names is added to them. Every structure has that same count, which stay whole on the slab but are arranged anew, and its energy is taken against the layer alone, as its own search arranged it, which needn't be the lowest way. What is added can squeeze the spectators into the rest of a small cell, which can cost more than on a wide face at this coverage. Only a metal atom that is added, bare or in a complex, may bond to spectators, and not if one of its ligands is their like. Any other bond to one counts as another species, and so as another step. Whether such a layer would form, or last at a process's temperature, isn't tested here. Each reactant and product is at its lowest found, in a cell of its own with the whole layer.", "the_layer_alone_in_rev-vdW-DF2": {"copies_by_their_bonds": {"C to 1 Al": 4}}, "search": "The learned potential PET-MAD began 18 scans and 40 guesses with the bonds half made, tried tops in 64 further arrangements of the spectators, and refined the lowest. A further search put DFT's top on the clean face among the spectators. DFT tried only the lowest few paths, and a lower one may exist. Moves between sites, of the spectators too, are taken to be faster than the step.", "known_errors": ["Against 15 barriers of small molecules on Ru, Rh, Ir and NiAl, derived from measurements (three are those of functionals that match molecular beams, one of them RPBE), the mean absolute error was 0.41 eV (46% of the mean size) in rev-vdW-DF2, 0.50 (55%) in r²SCAN+rVV10, 0.35 (39%) in optB88-vdW and 0.16 (18%) in RPBE. On average rev-vdW-DF2 put the 7 from the gas 0.56 eV (77%) too low, the 5 splittings on the surface 0.29 eV (31%) too low and the 3 recombinations 0.28 eV (22%) too high. In rev-vdW-DF2, 29 differences between them of over 0.2 eV (0.87 on average) were 58% off, and 86% had the right sign. So rev-vdW-DF2 missed our pass mark (0.2 eV and 25%, with differences under 50% off and 85% right in sign). RPBE met it. Trends between faces are barely tested. No measured case had a halogen, a precursor or a large ligand, or was on Mo or a silicide.", "In all 26 whole reactions that were checked against tabulated enthalpies (of metal halides, carbonyls and RuO₄), all four methods put the way from the gaseous precursor to the film too far uphill, by a mean 1.6 to 1.9 eV a molecule (47% to 57% of the mean size). Their spread doesn't show this error, and how it's shared among the steps is unknown.", "That check is of clean faces. Among spectators only two values were checked, water's binding among O on Ru and CO's barrier to burning among O on Rh (with 0.44 of a layer, against the measured 0.5), and the mean absolute error was 0.18 eV (20% of the mean size) in rev-vdW-DF2, 0.33 (37%) in r²SCAN+rVV10, 0.18 (21%) in optB88-vdW and 0.27 (30%) in RPBE. These are too few for a pass.", "A lower arrangement may exist. A fragment that is no step's reactant has seldom had such a start.", "Of 161 random states and tops on covered faces, a search twice as long from another seed found one lower by over 0.1 eV for 29 (18%), by 1.12 eV at most, and only a higher one for 25. It found one for 1 of the 2 that had none.", "In 14 random cases with no spin in the narrower cells, VASP's r²SCAN+rVV10 gave the saddles' heights over their two ends within 0.008 eV of this program's on average (1.0% of their mean size), and 0.04 eV at worst."], "outcome": "The top is a saddle that was converged on DFT's forces, with a negative curvature along its mode. DFT relaxations from its two sides gave the structures before and after it. Those could stop at 0.05 eV/Å, so either may be a shelf and no true minimum.", "top_above_the_reactants_eV": {"covered": {"rev-vdW-DF2": 0.98, "r²SCAN+rVV10": 1.04, "optB88-vdW": 0.92, "RPBE": 0.87, "range": "0.17 eV, 18% of their mean size (0.12 eV without RPBE)"}, "clean": {"rev-vdW-DF2": 0.64, "r²SCAN+rVV10": 0.72, "optB88-vdW": 0.57, "RPBE": 0.52}}, "top_above_the_products_eV": {"covered": {"rev-vdW-DF2": 0.96, "r²SCAN+rVV10": 0.99, "optB88-vdW": 0.89, "RPBE": 1.05, "range": "0.16 eV, 16% of their mean size (0.10 eV without RPBE)"}, "clean": {"rev-vdW-DF2": 0.44, "r²SCAN+rVV10": 0.43, "optB88-vdW": 0.43, "RPBE": 0.53}}, "reaction_energy_eV": {"covered": {"rev-vdW-DF2": 0.03, "r²SCAN+rVV10": 0.05, "optB88-vdW": 0.03, "RPBE": -0.18, "range": "0.23 eV, of values near zero (0.02 eV without RPBE)", "signs": "differ, but only by RPBE's"}, "clean": {"rev-vdW-DF2": 0.2, "r²SCAN+rVV10": 0.29, "optB88-vdW": 0.14, "RPBE": -0.01}}, "rise_of_the_top_from_the_clean_face_eV": {"rev-vdW-DF2": 0.57, "r²SCAN+rVV10": 0.52, "optB88-vdW": 0.54, "RPBE": 1.07, "range": "0.55 eV, 81% of their mean size (0.05 eV without RPBE)", "signs": "agree"}, "rates": {"about": "By transition-state theory, at kT/h over the highest in free energy of the top and the two sides, with no tunnelling, diffusion or count of equivalent paths. Where two fragments meet, a constant is per site, and is to be multiplied by both coverages. The adsorbate's atoms vibrate harmonically on a rigid slab, with imaginary modes and those under 50 cm⁻¹ raised to that, which understates the entropy of what is loosely bound. They leave out the layer's own vibrations and the entropy of its arrangements.", "°C": [200, 300, 400], "forward": {"rev-vdW-DF2_zero_point_change_to_the_top_eV": -0.04, "rev-vdW-DF2_prefactor_over_the_top_at_300_°C_per_s": "3.6e+13", "log10_rate_constant_per_s": {"rev-vdW-DF2": [3.5, 5.3, 6.6], "r²SCAN+rVV10": [2.8, 4.7, 6.1], "optB88-vdW": [4.2, 5.9, 7.1], "RPBE": [4.7, 6.3, 7.4], "range": [1.9, 1.6, 1.3], "range_without_RPBE": [1.4, 1.2, 1.0]}}, "backward": {"rev-vdW-DF2_zero_point_change_to_the_top_eV": -0.02, "rev-vdW-DF2_prefactor_over_the_top_at_300_°C_per_s": "4.0e+12", "log10_rate_constant_per_s": {"rev-vdW-DF2": [2.7, 4.4, 5.7], "r²SCAN+rVV10": [2.3, 4.1, 5.4], "optB88-vdW": [3.3, 5.0, 6.1], "RPBE": [1.7, 3.6, 5.0], "range": [1.6, 1.4, 1.1], "range_without_RPBE": [1.0, 0.9, 0.7]}}}, "in_rev-vdW-DF2": {"apart": {"Ta(CH3)3Cl*": "Ta to 4 Al and 1 Ta; C to 1 Al (×3); Cl to 1 Al", "Ta(CH3)2Cl*": "Ta to 4 Al and 1 Ta; C to 1 Al (×2); Cl to 1 Al; Ta to a spectator's C; Ta to a spectator's H", "CH3*": "C to 1 Al"}, "along_the_path": {"before": {"eV_against_the_top_on_the_structures_mesh": -0.83, "parting_Ta1–C2_Å": 2.29, "bonded": "Ta to 4 Al and 1 Ta; C to 1 Al (×3); Cl to 1 Al"}, "top": {"eV_against_the_top_on_the_structures_mesh": 0.0, "parting_Ta1–C2_Å": 3.76, "bonded": "Ta to 5 Al and 1 Ta; C to 2 Al; C to 1 Al"}, "after": {"eV_against_the_top_on_the_structures_mesh": -0.03, "parting_Ta1–C2_Å": 3.94, "bonded": "Ta to 5 Al and 1 Ta; C to 2 Al; C to 1 Al"}}, "at_the_top": {"bonds_to_the_slab_Å": {"Ta1–Al(s)": [2.71, 2.83, 2.98, 3.18, 3.35], "Ta1–Ta(s)": [2.71], "C2–Al(s)": [2.1, 2.51], "C10–Al(s)": [2.18]}, "own_bonds_Å": {"Ta1–C6": 2.17, "Ta1–C10": 2.41, "Ta1–Cl14": 2.41}, "bader_charge_e": -1.58, "bader_charges_e": {"Ta1": 0.93, "C2": -0.78, "C6": -0.53, "C10": -0.71, "Cl14": -0.63}, "work_function_eV": {"the_layer_alone": 4.45, "with_it": 4.42}, "wavenumbers_cm-1": "31 58 65 83 91 116 125 166 177 190 222 234 262 269 294 379 385 424 459 485 579 588 639 654 1151 1163 1215 1332 1342 1363 1382 1392 1404 2822 2856 2883 2912 2931 2932 3010 3034 3048", "to_the_nearest_spectators_Å": ["H11–H(l) 1.91", "H13–H(l) 2.20", "Cl14–H(l) 2.82"], "structure_Å": "Ta1 0.00 0.00 1.08; C2 3.01 2.19 1.59; H3 3.86 2.89 1.73; H4 3.30 1.20 1.96; H5 2.25 2.61 2.28; C6 1.63 -0.77 2.28; H7 2.65 -1.04 1.97; H8 1.19 -1.64 2.81; H9 1.75 0.03 3.04; C10 -0.63 2.15 1.97; H11 -1.59 2.19 2.50; H12 0.08 1.65 2.67; H13 -0.22 3.17 1.91; Cl14 -1.88 -0.66 2.43; Ta(s) 0.43 0.18 -1.60; Al(s) -2.30 0.22 -1.34; Al(s) -0.93 2.36 -0.18; Al(s) 1.70 -2.03 -0.30; Al(s) 1.88 2.24 -0.18; Al(s) -1.00 -2.17 -0.20; Al(s) 4.52 2.25 -0.41; H(l) -3.40 1.60 2.43; H(l) 0.91 4.93 2.60; H(l) -4.69 -0.64 2.31"}}, "doubts": ["Some of these results are doubtful; see the notes after them."], "notes_on_the_results": {"doubts": ["On a rigid slab the saddle has no imaginary mode, so its lowest one is left out of the rates."]}, "run_times": ["a search for a fragment's layers with the learned potential PET-MAD (210 atoms): 9,324 s on 16 vCPUs (AMD EPYC).", "anneals by molecular dynamics, and relaxations with a learned potential, and not DFT (112 atoms): 101 s on one shared H100.", "relaxations with a learned potential, and not DFT (112 atoms): 2 s on one shared H100.", "rev-vdW-DF2 relaxation of a slab in our DFT code, 5 runs (112 atoms): 183 to 340 s each on 16 vCPUs (AMD EPYC, Intel Xeon).", "rev-vdW-DF2 single point on a slab in our DFT code, with a search for lower electronic states, 4 runs (112 to 126 atoms): 22 to 701 s each on 16 vCPUs (AMD EPYC, Intel Xeon).", "a search for a fragment's poses with the learned potential PET-MAD (98 atoms): 1,256 s on 16 vCPUs (Intel Xeon).", "a search for a step's saddles with the learned potential PET-MAD, 3 runs (98 to 126 atoms): 1,443 to 1,853 s each on 16 vCPUs (AMD EPYC, Intel Xeon).", "a search for a fragment's poses among spectators with the learned potential PET-MAD (126 atoms): 737 s on 16 vCPUs (AMD EPYC).", "rev-vdW-DF2 search for a saddle and its ends in our DFT code, with the learned potential PET-MAD choosing the steps (126 atoms): 2,280 s on 16 vCPUs (Intel Xeon).", "r²SCAN+rVV10 single point on a slab in our DFT code, with a search for lower electronic states, 2 runs (112 to 126 atoms): 153 to 187 s each on 16 vCPUs (AMD EPYC, Intel Xeon).", "optB88-vdW single point on a slab in our DFT code, with a search for lower electronic states, 2 runs (112 to 126 atoms): 44 to 134 s each on 16 vCPUs (AMD EPYC, Intel Xeon).", "RPBE single point on a slab in our DFT code, with a search for lower electronic states, 2 runs (112 to 126 atoms): 47 to 78 s each on 16 vCPUs (AMD EPYC, Intel Xeon).", "rev-vdW-DF2 force constants of an adsorbate by finite differences in our DFT code, 3 runs (126 atoms): 478 to 776 s each on 16 vCPUs (AMD EPYC, Intel Xeon)."]}